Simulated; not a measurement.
{"formula": "C11H10N4O3S2", "space_group": "P-1", "property": "refractive index and optical absorption", "method": {"name": "r²SCAN+rVV10 by independent particles, moved to HSE06's gap, without excitons, local fields, phonons or spin–orbit coupling", "program": "dft", "known_error": "In our tests on three crystals of molecules or rare-gas atoms the refractive index was 6 to 9% too high, partly because their relaxed cells are denser than the measured ones."}, "notes": ["Local fields, which are strong in a molecule or a molecular ion, would lower the index most along its bonds, and can halve the birefringence, though they hardly changed a carbonate's.", "The onsets rest on HSE06's gap, which is too narrow in such crystals, and leave out excitons, which lower a real edge and so take back much of that error, or reverse it. In our two tests, that gap lay 0.3 and 0.4 eV above the measured edge of absorption.", "The remaining notes are on the crystal's structure and ground state.", "In a crystal of molecules, the gap in r²SCAN+rVV10 was typically 35 to 45% narrower than by G₀W₀ in our tests."], "values": {"refractive_index_at_long_wavelengths": 1.83, "electronic_permittivity": 3.36, "refractive_index_at_589_nm": 1.9, "refractive_index_at_589_nm_by_polarisation": {"nearly perpendicular to the bc plane": 1.58, "at 26° from b": 1.92, "at 17° from c": 2.16}, "birefringence_at_long_wavelengths": 0.469, "birefringence_at_589_nm": 0.578, "abbe_number": 14, "onset_of_direct_absorption_at_1_per_μm_eV": 3.47, "onset_above_band_gap_eV": 0.02, "onset_of_direct_absorption_at_10_per_μm_eV": 3.59, "direct_absorption_at_589_nm_per_μm": 0, "efficiency_of_an_ideal_solar_cell_0.5_μm_thick_by_direct_absorption_percent": 1.3}, "structure": {"cell": {"a": 7.005, "b": 8.427, "c": 10.959, "alpha": 97.98, "beta": 101.82, "gamma": 99.01}, "sites": [["C", "2i", 0.0127, 0.4141, 0.152], ["C", "2i", 0.2027, 0.355, 0.1406], ["C", "2i", 0.2182, 0.1664, 0.6089], ["C", "2i", 0.2362, 0.2202, 0.2155], ["C", "2i", 0.2395, 0.0615, 0.504], ["C", "2i", 0.2457, 0.098, 0.3844], ["C", "2i", 0.2598, 0.8952, 0.4959], ["C", "2i", 0.2735, 0.0817, 0.1441], ["C", "2i", 0.2716, 0.5889, 0.5384], ["C", "2i", 0.2898, 0.9436, 0.1944], ["C", "2i", 0.3832, 0.4917, 0.1707], ["H", "2i", 0.0245, 0.4625, 0.2513], ["H", "2i", 0.0074, 0.4867, 0.9005], ["H", "2i", 0.1153, 0.6857, 0.8807], ["H", "2i", 0.1492, 0.5451, 0.4557], ["H", "2i", 0.264, 0.5075, 0.6069], ["H", "2i", 0.3163, 0.8304, 0.1477], ["H", "2i", 0.3646, 0.5723, 0.1012], ["H", "2i", 0.3977, 0.5622, 0.2646], ["H", "2i", 0.4128, 0.5961, 0.5106], ["H", "2i", 0.5193, 0.4452, 0.1677], ["O", "2i", 0.1662, -0.0008, 0.8919], ["O", "2i", 0.1717, 0.2713, 0.0069], ["O", "2i", 0.4879, 0.182, 0.9914], ["N", "2i", 0.2006, 0.2526, 0.6965], ["N", "2i", 0.2271, 0.2323, 0.3347], ["N", "2i", 0.2718, 0.9535, 0.3148], ["N", "2i", 0.2806, 0.8307, 0.3822], ["S", "2i", 0.2522, 0.7859, 0.6171], ["S", "2i", 0.285, 0.1226, 0.9933]], "relaxed_in": "r²SCAN+rVV10", "starting_structure": "a measured one from the Crystallography Open Database"}, "ground_state": {"method": "r²SCAN+rVV10", "program": "dft", "energy_above_hull_meV_per_atom": 300, "magnetic_order": "none"}, "notes_on_the_results": {"notes": ["Every transition is moved up by 0.77 eV, which makes the least direct gap 3.46 eV, as in HSE06. That is also its band gap, to within 0.02 eV.", "The transition across r²SCAN+rVV10's least direct gap, at Γ, is forbidden or nearly so: its Kane energy 2|p|²/m is under 0.01 eV. The first transition at that point whose mean Kane energy is 1 eV or more lies 0.21 eV higher.", "Some polarisation reaches 1 per μm at 3.46 eV, and at 4.90 eV all of them do, a spread of 1.44 eV. The first polarisation lies at 31° from c and the last at 49° from a, 83° apart. In between, the strongest absorption falls back to 0.55 per μm, at 3.92 eV.", "Up to 10 eV, the mean ε₂, smoothed by 0.1 eV, has 6 peaks, of which the lowest in energy and the most prominent are 3.0 at 3.7 eV, 3.3 at 4.4 eV, 2.3 at 5.3 eV and 2.5 at 6.0 eV.", "The remaining notes are on the crystal's structure and ground state.", "Its volume ends 7% smaller than in the measured structure from which it began. The calculation leaves out thermal and zero-point expansion."]}, "run_times": {"this_property": ["HSE06 single point with band energies (60 atoms, 18 k-points, bands at 7 k-points): 67 s on 32 vCPUs (Intel Xeon).", "r²SCAN+rVV10 single point with independent-particle optics (60 atoms, 30 k-points, 251 bands, k·p interpolation between the k-points): 29 s on 16 vCPUs (AMD EPYC).", "r²SCAN+rVV10 single point with independent-particle optics (60 atoms, 30 k-points, 1 k-point for the optics, 85 empty bands): 40 s on 16 vCPUs (Intel Xeon).", "Together these used 54 vCPU-minutes."]}}